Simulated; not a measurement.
{"formula": "V4Mo2Al3C3", "space_group": "C2/c", "property": "optical response and colour of a metal", "method": {"name": "r²SCAN", "program": "dft", "known_error": "In our tests on 21 metals, its reflectance near 633 nm missed the measured one by 4 percentage points in the median, but by 19 to 28 in copper, TiN and AuAl₂, and in an earlier test by 38 in VN."}, "notes": ["The spectrum is that of independent particles, without local fields or spin–orbit coupling. The free electrons' damping isn't calculated, but taken as 0.1 eV. The transitions between bands are smeared by 0.1 eV, and their lifetimes, which would smooth peaks and dips, are left out.", "A reflectance is a flat surface's at normal incidence, and the colour is that of its mirror reflection in daylight. They and ε are means over polarisations. The film is free-standing and has that mean ε, and the sunlight is AM1.5G. The sphere is far smaller than the wavelength, and a value for a range is a mean over photon energy. The dip is the lowest clear local minimum from 390 to 750 nm, and its place is only rough.", "The lowest plasmon is taken as the first energy at which ε₁ rises through zero with an ε₂ under 2, or under 5 if that zero is sharp. The strongest peak of energy loss can lie far higher. Over 8 eV ε₁ often grazes zero, so the plasmon can be many eV wide, and another zero could have counted. Its energy hasn't been tested against measurement."], "values": {"unscreened_plasma_energy_of_free_electrons_eV": 3.8, "least_unscreened_plasma_energy_over_polarisations_eV": 2.46, "polarisation_of_plasmon_and_onset": "in the direction in which the crystal conducts best", "lowest_plasmon_eV": 19.8, "interband_onset_eV": null, "reflectance_percent": {"450 nm": 50, "550 nm": 42, "633 nm": 44, "650 nm": 46}, "permittivity_at_633_nm": {"ε1": 5.3, "ε2": 15}, "dip_in_reflectance": {"wavelength_nm": 540, "reflectance_percent": 42}, "interband_ε2": {"0.5 eV": 53, "0.75 eV": 25, "1 eV": 18, "1.25 eV": 17, "1.5 eV": 21, "2 eV": 14, "3 eV": 17, "5 eV": 13}, "colour_CIELAB": {"L*": 71, "a*": 4, "b*": -7, "C*": 8}, "sunlight_absorbed_by_an_opaque_piece_percent": 47, "daylight_through_a_10_nm_film_percent": 29, "width_of_hyperbolic_range_eV": 0.0, "absorption_of_a_small_sphere_in_water_um2_per_um3": {"400 to 700 nm": 12, "700 to 1350 nm": 6.1}, "mean_interband_ε2_from_800_to_2500_nm": 24}, "structure": {"cell": {"a": 8.804, "b": 5.085, "c": 13.505, "beta": 102.53}, "sites": [["V", "8f", 0.1116, 0.085, 0.0848], ["V", "8f", 0.2226, 0.0825, 0.4152], ["Mo", "8f", 0.0525, 0.4177, 0.9101], ["Al", "4e", 0, 0.9282, 0.25], ["Al", "8f", 0.1727, 0.4104, 0.2503], ["C", "4c", 0.25, 0.25, 0], ["C", "8f", 0.086, 0.2421, 0.5]], "relaxed_in": "r²SCAN", "starting_structure": "a calculated one from the Open Quantum Materials Database"}, "ground_state": {"method": "r²SCAN", "program": "dft", "energy_above_hull_meV_per_atom": 68, "magnetic_order": "none"}, "notes_on_the_results": {"notes": ["The free electrons' plasma energy is 3.80 eV (4.3 along a, 4.3 along b and 2.5 perpendicular to the ab plane). The plasmon is given for light polarised in the direction in which the crystal conducts best. That polarisation's ε₁ first rises through zero at 1.34 eV, but with an ε₂ of 19 that is too damped to count as a plasmon. The lowest zero that is sharp, or has little loss, is the plasmon at 19.80 eV.", "Up to 8 eV, the mean ε₂ of the transitions between bands has a local peak of 21 at 2.7 eV. For light polarised in the direction in which the crystal conducts best, the ε₂ of the transitions between bands is already over 1 at 0.3 eV, the lowest energy that is looked at, so no onset is given. A clear window, in which it stays under 1 just above the plasmon, is looked for only where the plasmon lies under 5 eV.", "At 633 nm, depending on the polarisation, the reflectance runs from 41 to 50%, a contrast of 8 points by the unrounded values.", "Between 0.5 and 5 eV, a small sphere of it in water absorbs with its most prominent peak at 1.95 eV, where its cross-section for each volume is 11 μm² per μm³ and ε is 2.5 + 12i for the polarisation that absorbs most. By 5 eV that cross-section has risen further, to 35. The sphere's plasmon needs ε₁ near −3.5 and a small ε₂.", "From 0.54 eV to 1.79 eV, ε₁ is negative for one polarisation and positive for another, and that is the widest of several such stretches. But to count as hyperbolic it has to be larger in size than ε₂ in both, and no such range is 0.05 eV wide. Within that stretch it comes nearest at 0.97 eV, where ε is −17 + 21i along b and 15 + 18i perpendicular to the ab plane."]}, "run_times": {"this_property": ["r²SCAN single point with independent-particle optics (24 atoms, 200 k-points, 258 bands, k·p interpolation between the k-points): 99 s on 16 vCPUs (AMD EPYC)."]}}